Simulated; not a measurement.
{"formula": "UCu2Si2", "space_group": "I4/mmm", "property": "relaxed structure and formation energy", "method": {"name": "r²SCAN", "program": "dft", "known_error": "On compounds of Pa to Cm in our tests, with or without rVV10, it missed over 50 measured formation enthalpies by 0.07 to 0.08 eV per atom and 147 volumes by 2.2% on average."}, "notes": ["A learned potential took the relaxation's first steps, and DFT finished it. No distortion of lower symmetry was looked for, except any that an order of spins or orbitals brings, so the crystal may be unstable against one.", "The values with spin–orbit coupling rest on a further run, with no atom moved and the spins started along c. All the others leave it out. With Pa to Cm we haven't tested the coupling's effect on the formation energy, which can differ much between functionals.", "The hull is built from a list of measured and predicted phases of these elements, in the same method. Most of those were relaxed by a learned potential and then loosely by DFT, which in a few left the potential's cell as it was.", "In our tests the cohesive energies of 22 transition metals missed by 0.4 eV per atom on average, and a compound carries its elements' errors in proportion.", "In our tests the cohesive energies of Th to Cm missed by up to 1 eV per atom.", "The states at the Fermi level are averaged over about 0.1 eV.", "The formation energy is relative to α-U, fcc Cu and diamond Si.", "Our list of phases has no other structure of this formula, so none was compared.", "A partly filled 5f shell has several states in r²SCAN, and a calculation can end in one that is up to 0.1 eV per atom above the lowest, with another gap and another ranking of the magnetic orders. In our tests, r²SCAN's volumes for metals with moments on uranium ran from 4% too small to 7% too large.", "The moments on uranium are the spins alone, without the orbital moment, which opposes the spin and is usually as large or larger. The real moments on uranium, and their order, may be quite different, and in many such metals they vanish.", "Uranium has no stable isotope, so this crystal is radioactive.", "DFT can miss strong correlation in the 5f bands of uranium, so the real states at the Fermi level may be quite different.", "r²SCAN can give a metal moments that are too large, or that the real one lacks, and can choose the wrong order."], "structure": {"cell": {"a": 3.983, "c": 9.992}, "sites": [["U", "2a", 0, 0, 0], ["Cu", "4d", 0, 0.5, 0.25], ["Si", "4e", 0, 0, 0.3807]], "relaxed_in": "r²SCAN", "before_relaxation": {"source": "a measured one from the Crystallography Open Database", "space_group": "I4/mmm", "cell": {"a": 3.981, "c": 9.939}, "sites": [["U", "2a", 0, 0, 0], ["Cu", "4d", 0, 0.5, 0.25], ["Si", "4e", 0, 0, 0.382]]}}, "values": {"formation_energy_eV_per_atom": -0.431, "energy_above_hull_meV_per_atom": 0, "cohesive_energy_eV_per_atom": 4.95, "band_gap_eV": 0.0, "states_at_fermi_level_per_eV_per_atom": 0.44, "unenhanced_sommerfeld_coefficient_mJ_per_K2_per_mol_of_atoms": 1.04, "density_g_per_cm3": 8.83, "volume_Å3_per_atom": 15.85, "magnetic_order": "antiferromagnetic", "kind_of_order_is_decided_in_this_method": true, "net_moment_μB_per_formula_unit": 0.0, "formation_energy_with_spin_orbit_eV_per_atom": -0.43, "band_gap_with_spin_orbit_eV": 0.0, "states_at_fermi_level_with_spin_orbit_per_eV_per_atom": 0.52, "dimensions_of_bonding": 3, "is_polar": false, "nearest_neighbours_Å": {"Cu–Si": 2.38, "U–Si": 3.06}, "neighbours": {"U": "8 Si at 3.06 Å and 8 Cu at 3.19 Å", "Cu": "4 Si at 2.38 Å, 4 Cu at 2.82 Å and 4 U at 3.19 Å", "Si": "4 Cu at 2.38 Å, 1 Si at 2.38 Å and 4 U at 3.06 Å"}, "shortest_distances_of_other_pairs_Å": {"U–U": 3.98}, "lowest_mixture_of_other_formulas": [{"formula": "UCuSi2", "space_group": "Cmcm", "share_of_atoms": 0.533, "formation_energy_eV_per_atom": -0.441, "structure_is_from": "Alexandria"}, {"formula": "UCu4Si2", "space_group": "Cmmm", "share_of_atoms": 0.467, "formation_energy_eV_per_atom": -0.273, "structure_is_from": "Alexandria"}], "energy_above_that_mixture_meV_per_atom": -69}, "measured": ["Measured at an unlisted temperature: a = 3.981 Å and c = 9.939 Å (Ban and Sikirica, Zeitschrift für anorganische und allgemeine Chemie 356, 96, 1967; COD 1534211). The relaxed volume is 0.6% larger. In the measured cell, the relaxed fractional coordinates put every atom within 0.02 Å of its measured place.", "The measured magnetic order of its U atoms is ferromagnetic, at 2 K, by magnetisation measurements, on a single crystal (Matsuda et al., Journal of the Physical Society of Japan, 2005).", "The measured net moment is 1.75 μB per formula unit, at 2 K, by magnetisation measurements, on a single crystal (Matsuda et al., Journal of the Physical Society of Japan, 2005). In U the orbital moment opposes the spin and is often the larger, so the measured moment can't be compared with a calculated spin, and any nearness of the two is chance.", "The measured Néel temperature of its U atoms is 106 K, with ferromagnetic order below 100 K, from magnetic and heat-capacity measurements, on a single crystal (Matsuda et al., Journal of the Physical Society of Japan, 2005).", "The measured direction of the moments of its U atoms is along c, by magnetisation measurements, on a single crystal (Matsuda et al., Journal of the Physical Society of Japan, 2005).", "The measured Sommerfeld coefficient is 20 mJ/K² per mole of formula units, from the specific heat, on a single crystal (Matsuda et al., Journal of the Physical Society of Japan, 2005).", "A real order can be non-collinear, or repeat over a longer distance than any of the few arrangements that are calculated.", "A measured moment includes the orbital part, which a calculation without spin–orbit coupling leaves out.", "Measured: net moment 0.35 μB/atom (at 2 K, by magnetisation measurements, on a single crystal).", "Measured: saturation moment per atom 0.35 μB (single crystal, 2 K, magnetisation).", "Measured: saturation moment per atom 0.31 μB (single crystal, 4.2 K, magnetisation).", "Measured: volume 15.75 Å³/atom (diffraction)."], "notes_on_the_results": {"notes": ["The relaxed crystal is itself among the listed phases, one from the Materials Project, and the Materials Project or the COD lists a sample in its space group."]}, "run_times": {"relaxation_and_ground_state": ["r²SCAN single point, 6 runs: from 9 s (5 atoms, 576 k-points, light settings) to 58 s (10 atoms, 288 k-points, spin-polarised, light settings) on 4 vCPUs (AMD EPYC), summing to 3.0 min.", "r²SCAN single point, 4 runs (10 atoms, spin-polarised): from 28 s (288 k-points, light settings) to 2.1 min (588 k-points) on 16 vCPUs (AMD EPYC), summing to 5.2 min.", "r²SCAN relaxation (5 atoms, 512 k-points, spin-polarised, 5 steps): 69 s on 4 vCPUs (AMD EPYC).", "r²SCAN relaxation, 3 runs (10 atoms, spin-polarised): from 48 s (256 k-points, 5 steps) to 2.0 min (256 k-points, 4 steps) on 16 vCPUs (AMD EPYC), summing to 3.7 min.", "r²SCAN single point with band energies, 3 runs (10 atoms, 588 k-points, bands at 149 k-points, spin-polarised): 38 to 47 s each on 16 vCPUs (AMD EPYC), summing to 2.1 min.", "r²SCAN single point with density of states (10 atoms, 150 k-points, 1,200-point k-mesh for the density of states, spin-polarised): 21 s on 16 vCPUs (AMD EPYC).", "r²SCAN+SOC single point with density of states (10 atoms, 150 k-points, 1,200-point k-mesh for the density of states): 1.8 min on 16 vCPUs (AMD EPYC).", "Together these used 3.8 vCPU-hours."]}}